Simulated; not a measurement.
{"formula": "U2AuSb4", "space_group": "P-4m2", "property": "electric field gradients and quadrupole couplings", "method": {"name": "r²SCAN+rVV10", "program": "dft", "known_error": "In our tests on 74 crystals, none a known magnet or with a U, 83 quadrupole couplings lay typically 10% from the measured ones, but small ones can be far off, and in four salts with nearly degenerate d orbitals Fe's Mössbauer splittings were mostly 1.6 to 3 times too large."}, "notes": ["The gradients are for atoms at rest. Vzz is the tensor's principal value of largest size. A coupling is the size of eQVzz/h, for the isotope's tabulated quadrupole moment Q (Stone, IAEA, INDC(NDS)-0833, 2021). A site's number counts its element's sites in the structure's order. The gradients are calculated with harder PAW data than usual, which can change the gradients at elements other than Au by about a tenth.", "Spin–orbit coupling is left out, which can move the gradients at and beside U, Au and Sb. In our tests it moved some heavy elements' by next to nothing, and Bi's in Bi₂Se₃ by over half.", "The gradients are those of the magnetic state, whose order, uneven filling of the orbitals or slight distortion can give a site a gradient or an asymmetry that the structure's symmetry forbids. Where it makes a site's atoms differ, the largest is given. An NQR line leaves out the hyperfine field of that order, which would split it.", "The remaining notes are on the crystal's structure and ground state.", "A partly filled 5f shell has several states in r²SCAN, and a calculation can end in one that is up to 0.1 eV per atom above the lowest, with another gap and another ranking of the magnetic orders. In our tests, r²SCAN's volumes for metals with moments on uranium ran from 4% too small to 7% too large.", "DFT can miss strong correlation in the 5f bands of uranium, so the real states at the Fermi level may be quite different.", "r²SCAN+rVV10 can give a metal moments that are too large, or that the real one lacks, and can choose the wrong order."], "caution": "The crystal's structure or ground state is in some doubt; see the notes after the results.", "structure": {"cell": {"a": 4.381, "c": 9.665}, "sites": [["U", "2g", 0, 0.5, 0.245], ["Au", "1a", 0, 0, 0], ["Sb", "1c", 0.5, 0.5, 0.5], ["Sb", "1d", 0, 0, 0.5], ["Sb", "2g", 0, 0.5, 0.8321]], "relaxed_in": "r²SCAN+rVV10", "starting_structure": "a calculated one from the Alexandria database"}, "values": {"sites": {"U": {"Vzz_1e21_V_per_m2": null}, "Sb1": {"Vzz_1e21_V_per_m2": -33.6, "asymmetry": 0.0, "isotope": "121Sb", "quadrupole_coupling_size_MHz": 442, "highest_NQR_line_MHz": 132}, "Sb2": {"Vzz_1e21_V_per_m2": -36.3, "asymmetry": 0.0, "isotope": "121Sb", "quadrupole_coupling_size_MHz": 477, "highest_NQR_line_MHz": 143}, "Sb3": {"Vzz_1e21_V_per_m2": -23.1, "asymmetry": 0.69, "isotope": "121Sb", "quadrupole_coupling_size_MHz": 303, "highest_NQR_line_MHz": 84.4}}}, "ground_state": {"method": "r²SCAN+rVV10", "program": "dft", "energy_above_hull_meV_per_atom": 0, "magnetic_order": "antiferromagnetic"}, "notes_on_the_results": {"notes": ["In 10²¹ V/m², Vzz comes out as +7.51 (asymmetry 0.63) at U. That isn't given as a value, since the f shell may be partly filled, and this calculation can't be relied on for which of its orbitals are filled.", "By Löwdin's projections, Au's d orbitals hold 9.56 electrons, and dxy + dx²−y² − (dxz + dyz)/2 − dz² is +0.04, with z along the axis of Vzz. These counts move charge from anions to cations, so they compare only between sites with like neighbours, and to about 0.03 electron. A positive imbalance makes Vzz more positive, but uneven p orbitals, which aren't counted, often outweigh it.", "At Sb1, Sb2 and Sb3, a coarser mesh of k-points may change the gradient by up to a quarter, or by 0.04 × 10²¹ V/m² where it is small.", "The remaining notes are on the crystal's structure and ground state.", "The ground state's moments on uranium are the spins alone, without the orbital moments that spin–orbit coupling brings. The real moments on uranium, and their order, may be quite different, and in many such metals they vanish.", "Spin–orbit coupling takes the ground state's density of states at the Fermi level from 0.56 to 0.22 per eV per atom. So large a change may come from a sharp peak, and is then unreliable."]}, "run_times": {"this_property": ["r²SCAN+rVV10 single point with electric field gradients, 2 runs (7 atoms, spin-polarised, 800 eV cutoff): 7.0 min (1,024 k-points) and 12 min (2,028 k-points) on 16 vCPUs (Intel Xeon).", "r²SCAN+rVV10 single point (7 atoms, 486 k-points, spin-polarised): 2.3 min on 16 vCPUs (Intel Xeon).", "Together these used 5.8 vCPU-hours."]}}